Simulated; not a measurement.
{"formula": "PtTi2Te6", "space_group": "P-31m", "property": "orbital make-up of the electronic states", "method": {"name": "r²SCAN+rVV10, with Löwdin's projections of the states", "program": "our DFT code", "known_error": "In our tests on 61 crystals, our DFT code and VASP agreed within 0.05 eV on a centre and 1 point on a share nine times in ten, but another choice of orbitals often changes a share by 10 to 60% of itself, and typically moves a centre by 0.1 eV, or by 0.3 for an early metal's d and 0.7 for a metal's p."}, "notes": ["Our DFT code projects the states on free atoms' orbitals, made orthogonal by Löwdin's method, and our own script averages over energy, so counts and shares are approximate.", "A shell's centre is the mean energy of the middle 80% of its filled states, over all its element's atoms, and its marks are the means around their 10% and 90% points. Its count includes its share of the bonds, so a formally empty shell has one too.", "Energies are from the Fermi level, and states are counted down to −12 eV, or −17 for Ti 3d, Te 5s and Te 5p. A shell may have gaps between its marks, so its centre is a mean and needn't be a level. Weight in a distant band can pull a mark far out, and the centre too.", "Densities of states are of both spins, and are converged to about 5%, except beside narrow peaks and in dips. Those at the Fermi level are averaged over about 0.1 eV, so beside a steep edge they take in its tail.", "The rest of the states lies in shells that aren't named, such as most elements' outer s, or in no orbital, as between the atoms. Most metals' empty p shells aren't projected on, so their neighbours' counts and shares take in part of that weight.", "These states are calculated without spin–orbit coupling, which would split Pt 5d and Te 5p."], "caution": "Some of these results are doubtful; see the notes after them.", "structure": {"cell": {"a": 6.568, "c": 6.782}, "sites": [["Pt", "1a", 0, 0, 0], ["Ti", "2c", "1/3", "2/3", 0], ["Te", "6k", 0.3281, 0, 0.2452]], "relaxed_in": "r²SCAN+rVV10", "starting_structure": "a calculated one from the Alexandria database"}, "values": {"filled_shells": {"Pt 5d": {"electrons_per_atom": 8.9, "centre_eV": -4.42, "lower_mark_eV": -5.8, "upper_mark_eV": -2.3}, "Ti 3d": {"electrons_per_atom": 2.8, "centre_eV": -2.65, "lower_mark_eV": -6.2, "upper_mark_eV": -0.9}, "Te 5s": {"electrons_per_atom": 1.9, "centre_eV": -11.65, "lower_mark_eV": -12.5, "upper_mark_eV": -8.2}, "Te 5p": {"electrons_per_atom": 4.3, "centre_eV": -3.19, "lower_mark_eV": -5.5, "upper_mark_eV": -1.3}}, "states_at_the_fermi_level_per_eV_per_atom": 0.41, "mean_states_per_eV_per_atom_in_ranges_from_the_fermi_level": {"−1.5 to 0 eV": 0.36, "−0.3 to 0 eV": 0.14, "0 to 0.3 eV": 1.15, "0 to 1.5 eV": 1.11}, "shares_at_the_fermi_level_percent": {"Ti 3d": 67, "Te 5p": 21, "Pt 5d": 7, "Te 5s": 1, "the rest": 4}, "states_at_the_fermi_level_per_eV_per_atom_of_its_element": {"Pt 5d": 0.26, "Ti 3d": 1.25, "Te 5s": 0.008, "Te 5p": 0.13}}, "ground_state": {"method": "r²SCAN+rVV10", "program": "our DFT code", "energy_above_hull_meV_per_atom": 78, "magnetic_order": "none"}, "notes_on_the_results": {"notes": ["Averaged over about 0.1 eV, the curve that gives the ranges' means has 0.703 at its own Fermi level, so the figures at the Fermi level depend much on how the states are smeared and sampled.", "Within 1.5 eV of the Fermi level the density of states, per eV and atom and averaged over about 0.1 eV, is highest (1.91) at +0.85 eV. It stays above half of that from +0.58 to +1.18 eV. Within 1.5 eV of the Fermi level it is lowest (0.12) at −0.20 eV."]}, "run_times": {"this_property": ["Our DFT code, r²SCAN+rVV10 single point with density of states (9 atoms, 6×6×6 k-mesh, 1,440-point k-mesh for the density of states): 23 s on 16 vCPUs (AMD EPYC)."]}}